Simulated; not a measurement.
{"formula": "In4AsP3", "space_group": "P-43m", "property": "a calculation that gave no result", "of": {"calculation": "a search for hops in a learned potential", "settings": {"ion": "P", "by": "interstitial"}}, "method": {"name": "a search for hops in a learned potential, for the crystal as relaxed in r²SCAN+rVV10", "program": "UPET 0.3.1, and the DFT code"}, "caution": "The crystal's structure or ground state is in some doubt; see the notes after the results.", "structure": {"cell": {"a": 5.934}, "sites": [["In", "4e", 0.2539, 0.2539, 0.2539], ["As", "1a", 0, 0, 0], ["P", "3c", 0, 0.5, 0.5]], "relaxed_in": "r²SCAN+rVV10", "starting_structure": "an ordered model of a disordered alloy, made by putting other elements into a structure from the Materials Project or the Crystallography Open Database and relaxing it with the learned potential PET-OMat"}, "ground_state": {"method": "r²SCAN+rVV10", "program": "dft", "energy_above_hull_meV_per_atom": 4, "magnetic_order": "none"}, "notes_on_the_results": {"notes": ["No barrier is given for interstitial P, since the search in the learned potential failed to reach the saddle of a hop that may decide the barrier, and a second search, in PET-OMat, gave no sound path either. So DFT had no sound path to calculate. The search ran in the learned potential PET-MAD, in a supercell of 64 atoms that repeats every 11.9 Å, with the crystal's lattice held. The interstitial and its saddles were then relaxed again in a cell of 256 atoms (20.6 Å), whose energies are given. The potential has no notion of charge. The interstitial can rest in several forms. Form A is a pair of P atoms 2.13 Å apart that share one P site. Form B, which is 0.03 eV higher, is a pair of P atoms 2.14 Å apart that share one P site. Form C, which is 0.06 eV higher, is at (0.03, 0.17, 0.38), with 1 As at 2.40 Å, 1 In at 2.42 Å and 1 P at 2.20 Å. Form D, which is 0.13 eV higher, is at (0.35, 0.35, 0.47), with 1 In at 2.42 Å and 2 P at 2.24 Å (1 atom of In has moved 1.1 Å). Energies are counted from the interstitial's lowest form. The interstitial's lowest hops are one from form A to form A, of 1.65 Å along ⟨110⟩, with its saddle at 0.14 eV; one from form B to form C, in which 2 atoms move together, by 1.37 and 1.15 Å, at 0.27 eV; one from form A to form C, in which 2 atoms move together, by 1.83 and 1.15 Å, at 0.30 eV; one from form A to form B, of 1.72 Å along ⟨110⟩, at 0.30 eV; one from form B to form B, in which 2 atoms move together, by 1.76 and 1.74 Å, at 0.35 eV. Of 27 candidate hops, 14 were followed to a saddle, and 8 of those proved to be several hops in a row. As the potential relaxes them, without DFT, the hops that it followed to a saddle cross the crystal in all three directions at 0.41 eV, which is at best an upper limit. That figure doesn't count as a value. Halfway along, and roughly relaxed by the potential in the smaller cell, one hop whose saddle wasn't reached lies at 0.36 eV. The search broke down there, so that is no result. Its band had its highest image at 16.13 eV when given up, which is no result either. The search was then repeated with PET-OMat as the potential. As the potential relaxes them, without DFT, the hops that it followed to a saddle cross the crystal in all three directions at 0.32 eV. That figure doesn't count as a value. As the potential relaxes it, a form of the interstitial has equivalent places 0.4 Å apart, which the search counts as one. No saddle was sought for the step between them, so if the path needs that step, the barrier may be higher. Every barrier, place, length and energy here, but the perfect crystal's, comes from structures that the learned potential relaxed and DFT didn't. Fixed settings of the search for hops, unless a run says otherwise: BFGS relaxes the defect's forms to 0.015 eV/Å or for 150 steps, whichever comes first. A band starts with 5 to 9 images between its ends, and has springs of 1 eV/Å² and the improved tangent. FIRE moves it to 0.3 eV/Å or for 25 steps, and then, with its top image climbing and looser limits for the others, to 0.04 eV/Å or for 80 steps. A band that passes a resting place is split there. A top image that hasn't settled is then moved on its own, by BFGS. A hop is given up if its ends relax to other places, if over 0.12 eV/Å is left on its top image, or if an atom jumps over 2.2 Å between images. In a larger cell BFGS relaxes each form and saddle to 0.01 eV/Å or for 110 steps, with a saddle kept from moving along its band. Any band still running 120 minutes into the search is stopped, and so is any relaxation at 180 minutes. Within one search, any second potential only recalculates the energies, with no atom moved, and its figures aren't given here.", "The remaining notes are on the crystal's structure and ground state.", "At its size, the gap in r²SCAN+rVV10 is typically 20 to 40% too narrow, by our tests, and can be under half the real one."]}, "run_times": {"this_calculation": ["The learned potential PET-MAD, relaxations and nudged elastic bands for an interstitial's hops (65 atoms, at least 14 paths, minima and saddles relaxed again with 257 atoms): 29 min on 16 vCPUs (Intel Xeon).", "The learned potential PET-OMat, relaxations and nudged elastic bands for an interstitial's hops (65 atoms, at least 7 paths, minima and saddles relaxed again with 257 atoms): 12 min on 16 vCPUs (Intel Xeon).", "Together these used 11 vCPU-hours."]}}